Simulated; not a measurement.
{"formula": "NbIr", "space_group": "Pmma", "property": "optical response and colour of a metal", "method": {"name": "r²SCAN", "program": "dft", "known_error": "In our tests on 21 metals, its reflectance near 633 nm missed the measured one by 4 percentage points in the median, but by 19 to 28 in copper, TiN and AuAl₂, and in an earlier test by 38 in VN."}, "notes": ["The spectrum is that of independent particles, without local fields or spin–orbit coupling. The free electrons' damping isn't calculated, but taken as 0.1 eV. The transitions between bands are smeared by 0.1 eV, and their lifetimes, which would smooth peaks and dips, are left out.", "A reflectance is a flat surface's at normal incidence, and the colour is that of its mirror reflection in daylight. They and ε are means over polarisations. The film is free-standing and has that mean ε, and the sunlight is AM1.5G. The sphere is far smaller than the wavelength, and a value for a range is a mean over photon energy. The dip is the lowest clear local minimum from 390 to 750 nm, and its place is only rough.", "The lowest plasmon is taken as the first energy at which ε₁ rises through zero with an ε₂ under 2, or under 5 if that zero is sharp. The strongest peak of energy loss can lie far higher. Over 8 eV ε₁ often grazes zero, so the plasmon can be many eV wide, and another zero could have counted. Its energy hasn't been tested against measurement.", "The remaining notes are on the crystal's structure and ground state.", "A real form can lie above another if it is made at high pressure or temperature. DFT can also misrank two forms, as r²SCAN puts rutile above anatase, and hcp Co above bcc."], "values": {"unscreened_plasma_energy_of_free_electrons_eV": 5.63, "least_unscreened_plasma_energy_over_polarisations_eV": 4.68, "polarisation_of_plasmon_and_onset": "along b", "lowest_plasmon_eV": 13.31, "interband_onset_eV": null, "reflectance_percent": {"450 nm": 57, "550 nm": 55, "633 nm": 55, "650 nm": 54}, "permittivity_at_633_nm": {"ε1": 4.9, "ε2": 25}, "dip_in_reflectance": {"wavelength_nm": 670, "reflectance_percent": 54}, "interband_ε2": {"0.5 eV": 139, "0.75 eV": 69, "1 eV": 38, "1.25 eV": 27, "1.5 eV": 24, "2 eV": 25, "3 eV": 27, "5 eV": 14}, "colour_CIELAB": {"L*": 79, "a*": 0, "b*": -1, "C*": 2}, "sunlight_absorbed_by_an_opaque_piece_percent": 36, "daylight_through_a_10_nm_film_percent": 17, "width_of_hyperbolic_range_eV": 0.0, "absorption_of_a_small_sphere_in_water_um2_per_um3": {"400 to 700 nm": 9.4, "700 to 1350 nm": 4.8}, "mean_interband_ε2_from_800_to_2500_nm": 52}, "structure": {"cell": {"a": 13.749, "b": 2.856, "c": 4.846}, "sites": [["Nb", "2e", 0.25, 0, 0.0448], ["Nb", "4i", 0.0852, 0, 0.6701], ["Ir", "2f", 0.25, 0.5, 0.5354], ["Ir", "4j", 0.0824, 0.5, 0.1734]], "relaxed_in": "r²SCAN", "starting_structure": "a calculated one from the Materials Project"}, "ground_state": {"method": "r²SCAN", "program": "dft", "energy_above_hull_meV_per_atom": 8, "magnetic_order": "none"}, "notes_on_the_results": {"notes": ["The free electrons' plasma energy is 5.63 eV (4.7 along a, 6.3 along b and 5.8 along c). The plasmon is given for light polarised along b, where the crystal conducts best. That polarisation's ε₁ first rises through zero at 1.63 eV, but with an ε₂ of 19 that is too damped to count as a plasmon. The lowest zero that is sharp, or has little loss, is the plasmon at 13.31 eV.", "Up to 8 eV, the mean ε₂ of the transitions between bands has a local peak of 28 at 2.9 eV. For light polarised along b, the ε₂ of the transitions between bands is already over 1 at 0.3 eV, the lowest energy that is looked at, so no onset is given. A clear window, in which it stays under 1 just above the plasmon, is looked for only where the plasmon lies under 5 eV.", "At 633 nm, depending on the polarisation, it reflects 57% along a, 54% along b and 54% along c, a contrast of 3 points.", "The absorption of a small sphere of it in water has no strong, clear peak between 0.5 and 5 eV, but rises to 36 μm² per μm³ by 5 eV. The sphere's plasmon needs ε₁ near −3.5 and a small ε₂.", "From 1.64 eV to 1.96 eV, ε₁ is negative for one polarisation and positive for another, and that is the widest of several such stretches. But to count as hyperbolic it has to be larger in size than ε₂ in both, and no such range is 0.05 eV wide. Within that stretch it comes nearest at 1.75 eV, where ε is −5.1 + 26i along a, 4.0 + 20i along b and 4.0 + 21i along c.", "The remaining notes are on the crystal's structure and ground state.", "The crystal lies 8 meV per atom above another structure of this formula, in space group Cmcm."]}, "run_times": {"this_property": ["r²SCAN single point with independent-particle optics (12 atoms, 336 k-points, 118 empty bands): 49 min on 4 vCPUs (AMD EPYC)."]}}